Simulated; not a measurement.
{"formula": "AcMgSnH", "space_group": "P4/nmm", "property": "relaxed structure and formation energy", "method": {"name": "r²SCAN", "program": "dft", "known_error": "On compounds other than oxides and halides in our tests, it missed measured formation enthalpies by 0.06 eV per atom and volumes by 1.6% on average."}, "notes": ["A learned potential took the relaxation's first steps, and DFT finished it. No distortion of lower symmetry was looked for, except any that an order of spins or orbitals brings, so the crystal may be unstable against one.", "The values with spin–orbit coupling rest on a further run, with no atom moved. All the others leave it out.", "The hull is built from a list of measured and predicted phases of these elements, in the same method. Most of those were relaxed by a learned potential and then loosely by DFT, which in a few left the potential's cell as it was.", "The formation energy leaves out zero-point energy, which matters with so much hydrogen.", "The formation energy is relative to fcc Ac, hcp Mg, grey Sn and H₂ molecules.", "Our list of phases has no other structure of this formula, so none was compared.", "Actinium has no stable isotope, so this crystal is radioactive."], "caution": "Some of these results are doubtful; see the notes after them.", "values": {"formation_energy_eV_per_atom": -0.713, "energy_above_hull_meV_per_atom": 0, "cohesive_energy_eV_per_atom": 3.42, "band_gap_eV": 0.0, "states_at_fermi_level_per_eV_per_atom": 0.03, "unenhanced_sommerfeld_coefficient_mJ_per_K2_per_mol_of_atoms": 0.07, "density_g_per_cm3": 6.69, "volume_Å3_per_atom": 23.01, "magnetic_order": "none", "formation_energy_with_spin_orbit_eV_per_atom": -0.712, "band_gap_with_spin_orbit_eV": 0.0, "states_at_fermi_level_with_spin_orbit_per_eV_per_atom": 0.04, "dimensions_of_bonding": 3, "is_polar": false, "nearest_neighbours_Å": {"Ac–H": 2.6, "Mg–Sn": 2.93}, "neighbours": {"Ac": "4 H at 2.60 Å, 5 Sn (4 at 3.52 and 1 at 3.71 Å), 4 Mg at 3.88 Å and 4 Ac at 4.05 Å", "Mg": "4 Sn at 2.93 Å and 4 Mg at 3.26 Å", "Sn": "4 Mg at 2.93 Å and 5 Ac (4 at 3.52 and 1 at 3.71 Å)", "H": "4 Ac at 2.60 Å [HAc₄ tetrahedron, angles 102 to 125°]"}, "lowest_mixture_of_other_formulas": [{"formula": "Ac4Mg7Sn6", "space_group": "C2/m", "share_of_atoms": 0.354, "formation_energy_eV_per_atom": -0.593, "structure_is_by_analogy": true}, {"formula": "AcH3", "space_group": "Fm-3m", "share_of_atoms": 0.333, "formation_energy_eV_per_atom": -0.675, "structure_is_from": "the Materials Project"}, {"formula": "Ac4Mg5Sn6", "space_group": "Cmc2_1", "share_of_atoms": 0.312, "formation_energy_eV_per_atom": -0.669, "structure_is_from": "Alexandria"}], "energy_above_that_mixture_meV_per_atom": -69}, "structure": {"origin_choice": 2, "cell": {"a": 4.616, "c": 8.64}, "sites": [["Ac", "2c", 0.25, 0.25, 0.3611], ["Mg", "2a", 0.75, 0.25, 0], ["Sn", "2c", 0.25, 0.25, 0.7907], ["H", "2b", 0.75, 0.25, 0.5]], "relaxed_in": "r²SCAN", "before_relaxation": {"source": "a calculated one from the Alexandria database", "space_group": "P4/nmm", "origin_choice": 2, "cell": {"a": 4.63, "c": 8.54}, "sites": [["Ac", "2c", 0.25, 0.25, 0.3611], ["Mg", "2a", 0.75, 0.25, 0], ["Sn", "2c", 0.25, 0.25, 0.7872], ["H", "2b", 0.75, 0.25, 0.5]]}}, "notes_on_the_results": {"notes": ["The states at the Fermi level are averaged over about 0.1 eV. Its bands overlap so little that this average may be what gives it most of them, so they and the Sommerfeld coefficient are only rough.", "Through its 4 H, Ac shares edges with 4 Ac, and corners with 4 Ac (Ac–H–Ac 125°). That count leaves out Mg and Sn.", "The relaxed crystal is itself among the listed phases, one from Alexandria.", "No moments survive from a start with parallel spins.", "It has no gap, as the valence and conduction bands overlap, by at least 0.15 eV.", "With spin–orbit coupling it has no gap, as the valence and conduction bands overlap by at least 0.18 eV. Without it there is none, as they overlap by at least 0.15 eV. The two overlaps come from different k-points, so a change in them needn't all be the coupling's.", "Its bands, in r²SCAN, touch or overlap only slightly, and that functional can close a real gap."]}, "run_times": {"relaxation_and_ground_state": ["The learned potential PET-MAD, first guess at the structure, which DFT may not use (8 atoms): 9 s on 4 vCPUs (Intel Xeon).", "r²SCAN single point, 5 runs (8 atoms): from 14 s (192 k-points, light settings) to 35 s (75 k-points, spin-polarised) on 4 vCPUs (Intel Xeon), summing to 2.1 min.", "r²SCAN relaxation (8 atoms, 100 k-points, 6 steps): 44 s on 4 vCPUs (Intel Xeon).", "r²SCAN single point with band energies, 2 runs (8 atoms, 294 k-points): 9 s (bands at 126 k-points) and 30 s (bands at 370 k-points) on 16 vCPUs (Intel Xeon).", "r²SCAN single point with band energies, 2 runs (8 atoms, 294 k-points): 15 s (bands at 11 k-points) and 17 s (bands at 14 k-points) on 4 vCPUs (Intel Xeon).", "r²SCAN single point with density of states (8 atoms, 128 k-points, 1,024-point k-mesh for the density of states): 28 s on 4 vCPUs (Intel Xeon).", "r²SCAN+SOC single point with density of states (8 atoms, 128 k-points, 1,024-point k-mesh for the density of states): 87 s on 16 vCPUs (Intel Xeon).", "r²SCAN+SOC single point with band energies (8 atoms, 128 k-points, bands at 13 k-points): 24 s on 16 vCPUs (Intel Xeon).", "Together these used 56 vCPU-minutes."]}}